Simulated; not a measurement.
{"formula": "Au8Al2Sn", "space_group": "C2/m", "property": "electric field gradients and quadrupole couplings", "method": {"name": "r²SCAN", "program": "dft", "known_error": "These runs use's own PAW data, which differ from the ground state's."}, "notes": ["The gradients are for atoms at rest. Vzz is the tensor's principal value of largest size. A coupling is the size of eQVzz/h, for the isotope's tabulated quadrupole moment Q (Stone, IAEA, INDC(NDS)-0833, 2021). A site's number counts its element's sites in the structure's order.", "Spin–orbit coupling is left out, which can move the gradients at and beside Au and Sn. In our tests it moved some heavy elements' by next to nothing, and Bi's in Bi₂Se₃ by over half."], "caution": "Some of these results are doubtful; see the notes after them.", "structure": {"cell": {"a": 16.183, "b": 3.812, "c": 6.651, "beta": 105.24}, "sites": [["Au", "4i", 0.0919, 0, 0.4411], ["Au", "4i", 0.1767, 0, 0.9386], ["Au", "4i", 0.3194, 0, 0.7309], ["Au", "4i", 0.4522, 0, 0.2756], ["Al", "4i", 0.2959, 0, 0.3305], ["Sn", "2a", 0, 0, 0]], "relaxed_in": "r²SCAN", "starting_structure": "a calculated one from the Alexandria database"}, "values": {"sites": {"Au1": {"Vzz_1e21_V_per_m2": 6.32, "asymmetry": 0.03, "Vzz_axis": "at 43° to its shortest bond (to Al)", "isotope": "197Au", "quadrupole_coupling_size_MHz": 83.6, "highest_NQR_line_MHz": 41.8}, "Au2": {"Vzz_1e21_V_per_m2": -2.87, "asymmetry": 0.18, "Vzz_axis": "towards a neighbouring Al", "isotope": "197Au", "quadrupole_coupling_size_MHz": 37.9, "highest_NQR_line_MHz": 19.1}, "Au3": {"Vzz_1e21_V_per_m2": 18.4, "asymmetry": 0.59, "Vzz_axis": "at 55° to its shortest bond (to Al)", "isotope": "197Au", "quadrupole_coupling_size_MHz": 244, "highest_NQR_line_MHz": 129}, "Au4": {"Vzz_1e21_V_per_m2": -4.46, "asymmetry": 0.32, "Vzz_axis": "at 65° to its shortest bond (to Al)", "isotope": "197Au", "quadrupole_coupling_size_MHz": 59.0, "highest_NQR_line_MHz": 30.0}, "Al": {"Vzz_1e21_V_per_m2": -0.85, "asymmetry": 0.14, "isotope": "27Al", "quadrupole_coupling_size_MHz": 3.03, "highest_NQR_line_MHz": 0.905}, "Sn": {"Vzz_1e21_V_per_m2": -8.0, "asymmetry": 0.68}}}, "ground_state": {"method": "r²SCAN", "program": "dft", "energy_above_hull_meV_per_atom": 44, "magnetic_order": "none"}, "notes_on_the_results": {"notes": ["At Au2, a coarser mesh of k-points changes the gradient by 14%.", "At Au4, a coarser mesh of k-points changes the gradient by 10%.", "By Löwdin's projections in the DFT code, Au1's d orbitals hold 9.70 electrons, and dxy + dx²−y² − (dxz + dyz)/2 − dz² is +0.01, with z along the axis of Vzz; Au3's d orbitals hold 9.66 electrons, and dxy + dx²−y² − (dxz + dyz)/2 − dz² is −0.03, with z along the axis of Vzz; Au4's d orbitals hold 9.70 electrons, and dxy + dx²−y² − (dxz + dyz)/2 − dz² is −0.04, with z along the axis of Vzz. These counts move charge from anions to cations, so they compare only between sites with like neighbours, and to about 0.03 electron. A positive imbalance makes Vzz more positive, but uneven p orbitals, which aren't counted, often outweigh it.", "The gradient at Au1, Au2, Au3 and Au4 is less sure than the known error says. Those of linear gold(I) were 11 to 38% too small, and those of square-planar gold(III) up to 1.9 mm/s off, most of all where the measured one is near zero.", "At Al and Sn, a coarser mesh of k-points may change the gradient by up to a quarter, or by 0.04 × 10²¹ V/m² where it is small."]}, "run_times": {"this_property": ["r²SCAN single point with electric field gradients (11 atoms, 1,080 k-points): 47 s on 16 vCPUs (Intel Xeon).", "r²SCAN single point with electric field gradients on a coarser k-mesh as a check (11 atoms, 450 k-points): 41 s on 4 vCPUs (Intel Xeon).", "r²SCAN single point (11 atoms, 450 k-points): 21 s on 16 vCPUs (AMD EPYC).", "Together these used 21 vCPU-minutes."]}}